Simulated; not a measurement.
{"formula": "Sc2CuAu", "space_group": "Fm-3m", "property": "Mössbauer parameters", "of": {"nucleus": "197Au"}, "method": {"name": "r²SCAN", "program": "dft", "known_error": "In our tests on ten salts, and no alloy, its splittings missed the measured ones by 0.4 mm/s on average, and by as much where they were small."}, "notes": ["The parameters are for atoms at rest. They are calculated with harder PAW data than usual. Velocities are for the γ ray of 77.3 keV.", "The line was fitted to shifts from −1.47 to +2.45 mm/s, so one outside that range may be further off.", "The values leave out spin–orbit coupling."], "values": {"sites": {"Au": {"isomer_shift_mm_per_s": null, "quadrupole_splitting_mm_per_s": 0}}}, "structure": {"cell": {"a": 6.633}, "sites": [["Sc", "8c", 0.25, 0.25, 0.25], ["Cu", "4a", 0, 0, 0], ["Au", "4b", 0.5, 0.5, 0.5]], "relaxed_in": "r²SCAN", "starting_structure": "a calculated one from the Open Quantum Materials Database"}, "ground_state": {"method": "r²SCAN", "program": "dft", "energy_above_hull_meV_per_atom": 7, "magnetic_order": "none"}, "notes_on_the_results": {"notes": ["At Au the isomer shift comes out as +6.16 mm/s.", "By Löwdin's projections, Au's d orbitals hold 9.55 electrons. These counts move charge from anions to cations, so they compare only between sites with like neighbours, and to about 0.03 electron.", "The isomer shift is against a source in Pt, from the density at the nucleus by a straight line that is fitted to the measured shifts of 12 sites. It misses those by nearly a fifth of their range, so the shift isn't given as a value."]}, "run_times": {"this_property": ["r²SCAN single point with electric field gradients, 2 runs (4 atoms, 800 eV cutoff): 25 s (5,488 k-points) and 60 s (24×24×24 k-mesh) on 4 vCPUs (AMD EPYC).", "r²SCAN single point (4 atoms, 14×14×14 k-mesh): 8 s on 4 vCPUs (AMD EPYC).", "Together these used 6.2 vCPU-minutes."]}}